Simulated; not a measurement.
{"formula": "Al2GeO5", "space_group": "P-1", "property": "point defect", "of": {"defect": "Dy on Al's site", "site": ["Al", "2i", 0.4484, 0.7083, 0.6974]}, "method": {"name": "HSE06 supercell at one k-point, with the atoms held where r²SCAN left them after a search in PBEsol, and corrected for its size, with the 4f electrons of Dy held in the core, as many as Dy³⁺ has", "program": "VASP 6.6.1, with our DFT code for the band gap and the permittivities, and pydefect 0.10.1 for the correction", "known_error": "This sort of defect wasn't checked systematically, but donors' levels deeper than 0.1 eV were 0.3 eV from measured ones on average, and anion vacancies' 0.5 eV; any level at which the 4f shell of Dy gains or loses an electron is missing, and so is any charge that needs one."}, "notes": ["An electron that might trap itself beside it wasn't sought.", "The remaining notes are on the crystal's structure and ground state.", "The gap in r²SCAN is typically 20 to 30% too narrow, by our tests."], "caution": "Some of these results are doubtful; see the notes after them.", "structure": {"cell": {"a": 5.641, "b": 7.262, "c": 8.03, "alpha": 73.91, "beta": 89.86, "gamma": 78.86}, "sites": [["Al", "2i", 0.0446, 0.3177, 0.2971], ["Al", "2i", 0.1409, 0.9025, 0.3898], ["Al", "2i", 0.3392, 0.1078, 0.0885], ["Al", "2i", 0.4484, 0.7083, 0.6974], ["Ge", "2i", 0.2059, 0.7015, 0.066], ["Ge", "2i", 0.309, 0.2944, 0.6679], ["O", "2i", 0.048, 0.2918, 0.0597], ["O", "2i", 0.0583, 0.2833, 0.5475], ["O", "2i", 0.1367, 0.8826, 0.631], ["O", "2i", 0.1639, 0.8989, 0.159], ["O", "2i", 0.2519, 0.5117, 0.7326], ["O", "2i", 0.258, 0.4882, 0.2438], ["O", "2i", 0.3215, 0.1185, 0.3183], ["O", "2i", 0.3732, 0.1029, 0.8625], ["O", "2i", 0.4425, 0.7256, 0.4607], ["O", "2i", 0.4465, 0.7171, 0.9284]], "relaxed_in": "r²SCAN", "starting_structure": "a guess, made by putting other elements into another crystal's structure, and relaxing or resizing it with learned potentials"}, "values": {"stable_charges": null, "transition_levels": null}, "ground_state": {"method": "r²SCAN", "program": "our DFT code", "energy_above_hull_meV_per_atom": 0, "magnetic_order": "none"}, "notes_on_the_results": {"notes": ["Charges from +2 to −2 were calculated, in a supercell of 96 atoms whose images lie 9.8 Å apart. There, at one mean-value k-point, away from Γ, VASP relaxed 20 defect structures with PBEsol, and then, with r²SCAN, the best at each charge that the defect held. A relaxation stops, often at its first step in the second functional, once it is predicted to gain under 4 meV more in the first or 8 meV in the second, and that gain is counted. One that runs out of steps may have up to 50 meV left. The size correction (after Kumagai and Oba) uses a static permittivity of 8.0 to 9.1 by axis. Of three sites it is on the one that is lowest at a charge of 0, by 0.29 and 0.68 eV in PBEsol. Its other charges were started only there, and on another site its levels may differ. Of the four sites that Al has, only three were calculated.", "VASP then ran HSE06 on four of the defect's structures and on the perfect cell, with the atoms held. Those are the states that were stable in r²SCAN or might become so, and the hybrid hasn't tested any other charge. The valence-band top is the perfect cell's highest level, moved by r²SCAN's step from its k-point to the true top, and the gap of 6.0 eV is HSE06's by our DFT code.", "Its levels in HSE06 aren't settled, since the study in r²SCAN, with self-interaction taken out, traps a hole on it, and the hybrid binds it less than that study does, and by under 0.6 eV if at all, on a structure from that study.", "Counting from the valence-band top, the study from r²SCAN's energies, in the same gap, has (+1/0) at 0.79 eV; (0/−2) at 5.67 eV. That study's energy at a charge of +1 isn't plain r²SCAN's, whose self-interaction tends to spread a carrier. The trapped hole's energy is taken from its orbital, as calculated in the same structure without that carrier. Not all of that study's levels are settled.", "These further numbers aren't settled. By HSE06's own states, at +1, 0, −1 and −2, (+1/0) lies 0.16 eV above the valence-band top, and (0/−2) lies 0.37 eV below the conduction-band bottom."]}, "run_times": {"this_property": ["Our DFT code, r²SCAN single point (32 atoms, 36 k-points): 13 s on 16 vCPUs (Intel Xeon).", "Our DFT code, HSE06 single point with band energies (32 atoms, 18 k-points, bands at 1 k-point): 76 s on 16 vCPUs (Intel Xeon).", "Our DFT code, r²SCAN single point with band energies (32 atoms, 60 k-points, bands at 4 k-points): 10 s on 16 vCPUs (Intel Xeon).", "Our DFT code, r²SCAN DFPT Γ-point phonons, permittivity and Born charges with their ground state (32 atoms, 36 k-points, further k-points of its own for the field's response): 1.8 min on 16 vCPUs (AMD EPYC).", "pydefect, finite-size charge corrections, 26 runs: 2 to 7 s each on 4 vCPUs, summing to 69 s.", "Its runs, timed or not, include those on the perfect crystal, and the semilocal search for the defect's structures."]}}